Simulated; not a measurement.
{"formula": "Ag5AlF8", "space_group": "I-4", "property": "spin–orbit splittings at the band edges", "method": {"name": "r²SCAN with spin–orbit coupling", "program": "dft", "known_error": "In our tests on 11 semiconductors with no atom heavier than tellurium, r²SCAN's split-off energies were typically 5% under the measured ones (in Carrier and Wei, arXiv:cond-mat/0403409), while its gaps are usually too narrow, and its spin splittings have had only one test against measurement (Sakano et al., arXiv:1205.3005)."}, "notes": ["The bands, and so the gap, were made self-consistent with spin–orbit coupling, with no atom moved.", "Coordinates of k are in the reciprocal axes of the conventional cell.", "The remaining notes are on the crystal's structure and ground state.", "r²SCAN puts Cu's and Ag's filled d levels too high, so such a compound's gap is typically 1 to 2 eV too narrow, and can close."], "caution": "The crystal's structure or ground state is in some doubt; see the notes after the results.", "structure": {"cell": {"a": 9.097, "c": 5.408}, "sites": [["Ag", "2a", 0, 0, 0], ["Ag", "8g", 0.1664, 0.2461, 0.7502], ["Al", "2c", 0, 0.5, 0.25], ["F", "8g", 0.0309, 0.6491, 0.4342], ["F", "8g", 0.0638, 0.7582, 0.9661]], "relaxed_in": "r²SCAN", "starting_structure": "a calculated one from the Alexandria database"}, "values": {"r²SCAN_gap_without_the_coupling_eV": 0.86, "r²SCAN_gap_with_the_coupling_eV": 0.82, "valence_top_at": "near k = (0, 0, 0.67)", "conduction_bottom_at": "Γ", "valence_spin_splitting_meV": 0, "conduction_spin_splitting_meV": 0, "conduction_spin_splitting_coefficient_α_eV_Å": "under 0.05"}, "ground_state": {"method": "r²SCAN", "program": "dft", "energy_above_hull_meV_per_atom": 146, "magnetic_order": "none"}, "notes_on_the_results": {"notes": ["Without the coupling, neither edge is a threefold level that lies clear of the other bands, so no split-off energy is given.", "Spins at the valence edge: the band's two branches lie within 1 meV of each other. The edge is a valley away from the k-points at which time reversal makes them meet, so it has no linear coefficient. Of such points the band comes nearest to the edge at the zone-boundary point k = (0.5, 0.5, 0), 34 meV lower, near which its branches part by 2αk, with α of 0.07 eV Å roughly along [0 1 0] and next to nothing across it.", "Spins at the conduction edge: the band's two branches lie within 1 meV of each other. Near Γ they have no splitting that is linear in k, or one with a coefficient under 0.05 eV Å. The fit gives about 0.009, which is too small to be resolved here.", "The remaining notes are on the crystal's structure and ground state.", "The crystal's relaxation moved far from the starting structure."]}, "run_times": {"this_property": ["r²SCAN+SOC single point with band energies (14 atoms, 81 k-points, with a search for the band edges over many further k-points): 33 s on 16 vCPUs (AMD EPYC)."]}}